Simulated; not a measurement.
{"film": "amorphous In–Ga–Zn oxide (In:Ga:Zn = 2:1:2)", "atoms_in_a_cell": {"In": 28, "Ga": 14, "Zn": 28, "O": 91}, "method": "Plane-wave PAW calculations in our DFT code, on periodic amorphous cells of about 72 metal atoms, which a learned potential quenched and r²SCAN relaxed. The other methods are single points there, and the nuclei are at rest. DD-PBE0 has 1/ε∞ of exact exchange, and HISS is a double range-separated hybrid. DD-RSH-CAM has Thomas and Fermi's range here, counting the d shells, which isn't fitted to ε(q) as the published method's is. In the gaps that share is 0.265 and that range 1.28 Å⁻¹, while for ε∞ DD-PBE0's share is 1.11 over r²SCAN's ε∞ of the cell. The structures are from the one k-point (¼, ¼, ¼), and the levels and masses from a 2×2×2 mesh that includes Γ. Permittivities are by perturbation theory, with the field on a shifted 2×2×2 mesh. The middle of the smooth cutoff is at 540 eV, or 510 in the hybrids and 570 in TASK, and the ageing's trials were at 330.", "film's_making": "The film is modelled by 7 cubic, periodic and stoichiometric cells of 161 atoms, with no surface and no hydrogen of their own. A learned potential cooled each from a melt, at 10 K/ps from 1,900 to 700 K, at no pressure. 1 more of this film's cells was dropped for beginning to crystallise. r²SCAN relaxed the cells to zero pressure, though a cube keeps a shear stress of about 1 GPa, and aged them: it put a vacancy (neutral, and +2) or a proton at each O, or a hydride beside each metal atom, relaxed, undid that and relaxed again, and kept any form that was over 0.04 eV lower with no O–O or metal–metal bond. A wider search can still find lower ones. A sputtered or ALD film isn't made so, and its structure may differ.", "definitions": "The gap is from the highest filled level to the lowest empty one. The former is a localised tail state, so it isn't a Tauc gap. An edge's zero is the electrostatic potential within 0.5 Å of the O nuclei, less the free atom's, as a mean. It depends on the PAW datasets, so only changes between films in one method mean anything. Those aren't band offsets, since the zero moves with O's neighbours, as a core level does. The mass is the mean of three at the conduction band's minimum, with no carriers. The ions' part is harmonic and at fixed strain, and one soft mode can raise it greatly, so a film's is its cells' median. A metal atom is bonded to each O within 2.65 Å for In, 2.4 for Ga and 2.5 for Zn. The number of atoms that a state is spread over is the inverse of the sum of their shares' squares. Bragg strength is the mean of the three largest |⟨exp(ik·r)⟩|², and crystal-like atoms are counted by Steinhardt's q₆, each for the more ordered of the cations and the anions. A cell that passed 0.35 or 25% was dropped.", "known_errors": "In one cell of InGaZnO₄, Γ alone gave gaps within 0.05 eV (1.1%) of this mesh's in r²SCAN, TASK, HSE06, PBE0, DD-RSH-CAM and G₀W₀, and finer meshes raised r²SCAN's ε∞ by 0.4%. G₀W₀'s gap there, at Γ, was 21% wider from HSE06 than from r²SCAN. Before any ageing, eight cells of InGaZnO₄ that were three times as large had mean gaps at Γ 11 ± 4% narrower in r²SCAN and 7 ± 2% in HSE06 than eight of this size (with standard errors). So the gap isn't converged in size, probably since a larger cell holds a deeper tail state. In r²SCAN those cells were 1.3 ± 0.8% denser, and their mean bonds 0.1 to 0.2% longer. For ten cells drawn at random across the films, r²SCAN in VASP (at 600 eV, with its own PAW datasets) gave gaps at Γ 1.2 to 2.7% narrower than our DFT code's, and pressures of 0.8 to 1.1 GPa, which our DFT code's stiffnesses turn into 0.8 to 1.2% more volume. With harder datasets, at 750 eV and Γ alone, one of them had −0.6 GPa.", "lab_check": "Against measured films, r²SCAN's densities of InGaZnO₄, In₂O₃ and Ga₂O₃ were 2.3% off and the peaks of six bond lengths 0.9% (root mean squares), within our bars of 5 and 2%. Ten measured gaps, of eight compositions from In:Ga:Zn 1:0:1 to Ga₂O₃, were compared with the nearest of ours. On average HSE06's were 21% too narrow, which misses our bar of 15%, r²SCAN's 56%, TASK's 25% and those of G₀W₀ on r²SCAN 6%, while HISS's were 8% too wide, DD-PBE0's 9% and DD-RSH-CAM's 34%. A measured gap is an extrapolated onset, which leaves out the tail states that set these. HSE06's changes with composition were off by 18% of the measured changes (0.14 eV), within our bar of 50%. With no bar set, for InGaZnO₄ and Ga₂O₃ the root of DD-PBE0's ε∞ was 3 to 5% under the refractive index at 620 to 980 nm, and that ε∞ with the ions' part was 1 and 10% over the static permittivity. The masses and edges weren't checked.", "cell": 6, "structure_in_r²SCAN": {"cube's_side_Å": 12.817, "positions_Å": ["In 9.596 9.942 6.490", "In 8.779 2.272 3.377", "In 3.349 1.662 4.786", "In 10.971 7.288 10.614", "In 0.264 6.423 3.247", "In 8.139 5.650 2.808", "In 12.790 9.494 6.094", "In 4.948 12.133 10.237", "In 9.049 1.552 7.179", "In 5.671 8.811 11.072", "In 6.282 9.098 4.356", "In 12.097 2.690 11.416", "In 5.998 9.679 7.475", "In 2.678 4.096 7.692", "In 8.196 8.025 9.235", "In 9.149 4.818 8.612", "In 3.531 1.776 0.155", "In 2.870 9.989 9.016", "In 4.830 3.049 9.856", "In 10.309 4.478 5.036", "In 4.893 5.877 4.264", "In 5.875 5.222 7.684", "In 3.851 11.082 5.474", "In 12.149 6.438 6.917", "In 10.738 11.992 4.234", "In 0.863 12.330 10.032", "In 3.057 7.618 6.781", "In 5.473 1.016 7.527", "Ga 5.559 2.972 2.732", "Ga 0.998 11.647 4.371", "Ga 0.693 12.754 0.146", "Ga 9.073 2.248 12.586", "Ga 11.933 3.243 7.451", "Ga 10.157 12.703 10.564", "Ga 8.022 10.621 12.097", "Ga 7.459 12.306 5.194", "Ga 5.864 10.540 1.388", "Ga 3.250 7.484 0.107", "Ga 0.359 4.853 9.531", "Ga 1.032 2.980 2.074", "Ga 8.857 9.578 2.713", "Ga 2.879 12.025 2.250", "Zn 7.742 1.681 9.969", "Zn 3.825 6.333 9.834", "Zn 11.141 1.204 1.673", "Zn 0.299 6.215 12.627", "Zn 7.662 11.497 9.037", "Zn 8.367 7.920 0.102", "Zn 12.333 1.726 4.546", "Zn 8.892 5.494 12.157", "Zn 10.662 10.967 0.642", "Zn 12.091 12.699 7.220", "Zn 3.186 10.669 12.440", "Zn 2.304 4.373 11.725", "Zn 11.027 4.387 1.376", "Zn 11.561 10.152 9.079", "Zn 3.008 5.093 1.756", "Zn 10.148 7.646 4.562", "Zn 0.569 9.432 12.343", "Zn 3.085 8.304 3.288", "Zn 6.672 3.149 5.577", "Zn 8.264 12.433 1.981", "Zn 0.914 7.903 9.560", "Zn 10.991 7.788 1.194", "Zn 1.147 3.865 4.821", "Zn 2.543 0.668 7.894", "Zn 6.237 0.747 0.016", "Zn 0.102 9.667 2.502", "Zn 5.878 7.283 1.424", "Zn 7.557 6.718 5.897", "O 8.926 6.086 4.756", "O 4.455 4.456 2.830", "O 9.895 4.214 2.945", "O 1.284 11.191 2.613", "O 4.390 7.194 11.523", "O 7.463 1.917 11.850", "O 6.815 11.102 10.774", "O 10.379 1.516 11.438", "O 7.614 6.248 0.804", "O 10.274 8.738 9.360", "O 5.886 3.105 7.397", "O 5.856 1.250 9.600", "O 5.312 2.219 4.419", "O 8.842 9.652 0.742", "O 6.288 5.142 5.594", "O 5.864 8.982 0.409", "O 10.676 4.784 7.191", "O 8.129 9.865 7.955", "O 12.327 6.500 9.102", "O 11.483 10.810 7.173", "O 9.255 11.921 5.719", "O 9.158 1.387 1.393", "O 12.160 3.393 5.452", "O 3.279 6.984 4.795", "O 6.072 8.292 9.081", "O 6.155 11.009 5.540", "O 11.933 9.459 0.866", "O 2.149 0.514 1.143", "O 8.577 2.903 8.731", "O 0.712 0.581 8.225", "O 10.131 7.030 12.479", "O 1.320 4.682 3.041", "O 0.082 7.765 11.405", "O 2.917 12.094 9.305", "O 0.939 7.773 6.717", "O 7.024 10.158 2.767", "O 2.765 7.851 9.000", "O 0.745 9.894 9.266", "O 2.673 3.339 5.759", "O 9.594 11.556 11.878", "O 2.189 5.954 0.126", "O 5.233 1.780 1.406", "O 12.594 12.766 5.189", "O 7.033 11.823 0.608", "O 3.864 5.795 7.404", "O 5.350 5.031 9.663", "O 9.736 7.886 2.652", "O 4.523 0.206 12.018", "O 1.153 8.206 3.150", "O 7.705 0.420 3.636", "O 3.823 0.288 6.436", "O 7.260 0.773 6.514", "O 7.254 3.684 2.891", "O 0.666 1.127 11.511", "O 2.229 4.959 9.723", "O 4.095 10.189 10.770", "O 12.229 2.790 1.161", "O 11.990 3.394 9.363", "O 2.324 9.020 0.216", "O 6.188 8.049 6.117", "O 1.724 10.661 5.722", "O 3.004 12.540 4.017", "O 3.865 9.631 7.134", "O 3.403 2.323 8.491", "O 8.757 2.953 5.451", "O 4.266 9.678 3.937", "O 12.051 6.087 1.444", "O 0.589 4.569 7.510", "O 10.944 8.240 6.287", "O 7.839 8.720 11.232", "O 11.765 6.128 4.801", "O 3.947 7.100 1.821", "O 8.690 9.231 4.673", "O 9.184 6.068 10.235", "O 2.330 3.352 0.891", "O 1.276 11.291 11.944", "O 7.835 6.265 7.832", "O 4.147 11.160 1.303", "O 11.917 12.477 0.933", "O 3.813 3.232 11.570", "O 1.288 2.046 3.642", "O 11.626 11.917 9.875", "O 6.461 7.044 3.308", "O 8.875 0.173 9.206", "O 9.770 11.240 2.541", "O 0.195 4.577 11.486", "O 11.081 1.587 7.176", "O 5.787 11.684 8.304", "O 9.844 3.921 12.659", "O 12.105 10.330 4.232", "O 10.712 1.214 3.596"], "greatest_shear_stress_from_being_held_cubic_GPa": 1.3}, "network_in_r²SCAN": {"percent_of_atoms_by_their_number_of_bonds": {"In": {"4": 14, "5": 46, "6": 39}, "Ga": {"4": 64, "5": 36}, "Zn": {"4": 82, "5": 18}, "O": {"3": 43, "4": 57}}, "bonds'_quartiles_Å": {"In–O": [2.098, 2.147, 2.206], "Ga–O": [1.84, 1.864, 1.911], "Zn–O": [1.943, 1.986, 2.024]}, "percent_of_linked_polyhedra_that_share": {"a corner": 80, "an edge": 20, "a face": 0}, "radius_of_a_cell's_widest_void_to_the_nuclei_Å": 2.7, "Bragg_strength": 0.21, "percent_of_crystal-like_atoms": 11, "mean_Bader_charges_e": {"In": 1.93, "Ga": 1.94, "Zn": 1.31, "O": -1.29}}, "edge_states_in_HSE06": {"highest_filled": {"atoms_that_it_is_spread_over": 6, "percent_on": {"In": 2, "Ga": 0, "Zn": 6, "O": 91}}, "lowest_empty": {"atoms_that_it_is_spread_over": 140, "percent_on": {"In": 26, "Ga": 7, "Zn": 16, "O": 51}}}, "warnings_on_these_values": ["permittivities: soft_polar_mode"], "values": {"gap, in eV": {"r²SCAN": 1.3, "TASK": 2.27, "HSE06": 2.38, "HISS": 3.32, "DD-PBE0": 3.22, "DD-RSH-CAM": 4.01, "G₀W₀ on r²SCAN": 2.65}, "valence edge against a reference at the O atoms, in eV": {"r²SCAN": -10.25, "TASK": -10.78, "HSE06": -11.06, "HISS": -12.12, "DD-PBE0": -11.58, "DD-RSH-CAM": -12.39}, "conduction edge against a reference at the O atoms, in eV": {"r²SCAN": -8.95, "TASK": -8.51, "HSE06": -8.67, "HISS": -8.79, "DD-PBE0": -8.36, "DD-RSH-CAM": -8.39}, "electron's effective mass, in m₀": {"r²SCAN": 0.225, "TASK": 0.286, "HSE06": 0.256}, "optical permittivity ε∞": {"r²SCAN": 4.14, "DD-PBE0": 3.68}, "ions' part of the static permittivity": {"r²SCAN": 9.5}, "density, in g/cm³": {"r²SCAN": 5.9}, "mean In–O bond, in Å": {"r²SCAN": 2.166}, "mean Ga–O bond, in Å": {"r²SCAN": 1.894}, "mean Zn–O bond, in Å": {"r²SCAN": 2.001}, "mean number of bonds of In": {"r²SCAN": 5.25}, "mean number of bonds of Ga": {"r²SCAN": 4.36}, "mean number of bonds of Zn": {"r²SCAN": 4.18}, "mean number of bonds of O": {"r²SCAN": 3.57}}, "ageing_in_r²SCAN": {"trials": 343, "of_which_lowered_the_cell": 0, "lower_forms_taken": 0, "each_cell's_fall_in_energy_eV": [0.0], "like_trials_afterwards_at_random_sites": 24, "falls_of_over_0.04_eV_in_those": []}, "note_on_the_runs": "A run of the ageing, or of its test, holds dozens to hundreds of relaxations, of which only the longest gives the steps and atoms below. A figure in a warning there is one run's.", "run_times": ["anneals by molecular dynamics, and relaxations with a learned potential, and not DFT, 7 runs (161 atoms): 127 to 1,100 s each on one shared H100.", "r²SCAN relaxation of the atoms and the volume, in our DFT code (161 atoms): 14 s on one H200.", "r²SCAN relaxations that age the cell, in our DFT code, 2 runs (160 atoms): 61 to 1,214 s each on one H200.", "permittivities by perturbation theory, in r²SCAN and then DD-PBE0, in our DFT code (161 atoms): 168 s on one H200.", "single points in r²SCAN, TASK, HSE06, HISS, DD-PBE0, DD-RSH-CAM, with the search for lower states, in our DFT code (161 atoms): 194 s on one H200.", "G₀W₀ on r²SCAN, in our DFT code (161 atoms): 38 s on one H200.", "effective masses by perturbation theory, in r²SCAN, TASK and HSE06, in our DFT code (161 atoms): 23 s on one H200.", "r²SCAN relaxations that test the cell's ageing, in our DFT code (160 atoms): 106 s on one H200."]}